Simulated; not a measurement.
{"formula": "CuV4S8", "space_group": "F-43m", "property": "Bader charges", "method": {"name": "r²SCAN, with Bader's analysis of the density", "program": "our DFT code", "known_error": "In our tests on over 100 crystals, our DFT code's and VASP's mean charges of an element differed by 0.01 e in the median, and by about 0.3 e at most, in perchlorates, where our DFT code's match a calculation with all the electrons."}, "notes": ["A Bader charge is not an oxidation state: in a salt it's usually smaller, and in an alloy it also counts how the atoms share the space.", "Our own script averages the atoms' charges, and gives any maximum of the density on a bond between two like atoms of a non-metal or metalloid to those atoms.", "Electrons between the atoms, as in an electride, count as an atom's unless the density has a maximum there.", "The remaining notes are on the crystal's structure and ground state.", "Without a U, r²SCAN can turn an insulating sulfide or selenide with moments into a metal, as r²SCAN did GaV₄S₈ in our tests, though most such metals had no gap in HSE06 either.", "r²SCAN can give a metal moments that are too large, or that the real one lacks, and can choose the wrong order."], "structure": {"cell": {"a": 9.677}, "sites": [["Cu", "4a", 0, 0, 0], ["V", "16e", 0.3873, 0.3873, 0.3873], ["S", "16e", 0.1338, 0.1338, 0.1338], ["S", "16e", 0.6264, 0.6264, 0.6264]], "relaxed_in": "r²SCAN", "starting_structure": "a calculated one from the Alexandria database"}, "values": {"mean_charges_e": {"Cu": 0.64, "V": 1.57, "S": -0.86}, "mean_basin_volumes_Å3": {"Cu": 13.1, "V": 9.0, "S": 22.2}}, "ground_state": {"method": "r²SCAN", "program": "our DFT code", "energy_above_hull_meV_per_atom": 6, "magnetic_order": "ferromagnetic"}, "run_times": {"this_property": ["Our DFT code, r²SCAN single point with Bader charges (13 atoms, 432 k-points, spin-polarised): 63 s on 4 vCPUs (AMD EPYC)."]}}